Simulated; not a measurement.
{"formula": "MgAu2Sn", "space_group": "Pm", "property": "Bader charges", "method": {"name": "r²SCAN, with Bader's analysis of the density", "program": "our DFT code", "known_error": "In our tests on over 100 crystals, our DFT code's and VASP's mean charges of an element differed by 0.01 e in the median, and by about 0.3 e at most, in perchlorates, where our DFT code's match a calculation with all the electrons."}, "notes": ["Sites are numbered by element in the order of the structure's list, and are given only where an element's atoms differ by 0.05 e or more.", "A Bader charge is not an oxidation state: in a salt it's usually smaller, and in an alloy it also counts how the atoms share the space.", "Our own script averages the atoms' charges, and gives any maximum of the density on a bond between two like atoms of a non-metal or metalloid to those atoms.", "Electrons between the atoms, as in an electride, count as an atom's unless the density has a maximum there.", "The values leave out spin–orbit coupling."], "values": {"mean_charges_e": {"Mg": 1.61, "Au": -1.14, "Sn": 0.67}, "charges_of_unlike_sites_e": {"Au1": -1.04, "Au2": -1.23}, "mean_basin_volumes_Å3": {"Mg": 6.5, "Au": 27.0, "Sn": 20.2}}, "structure": {"cell": {"a": 3.531, "b": 4.293, "c": 5.579, "beta": 107.29}, "sites": [["Mg", "1a", 0, 0, 0], ["Au", "1a", 0.2652, 0, 0.537], ["Au", "1b", 0.4515, 0.5, 0.8886], ["Sn", "1b", 0.7058, 0.5, 0.4005]], "relaxed_in": "r²SCAN", "starting_structure": "a calculated one from the Alexandria database"}, "ground_state": {"method": "r²SCAN", "program": "our DFT code", "energy_above_hull_meV_per_atom": 73, "magnetic_order": "none"}, "notes_on_the_results": {"notes": ["The remaining notes are on the crystal's structure and ground state.", "Another structure of this formula, one from Alexandria in space group Cmcm, lies 6 meV per atom below the crystal."]}, "run_times": {"this_property": ["Our DFT code, r²SCAN single point with Bader charges (4 atoms, 2,574 k-points): 39 s on 16 vCPUs (Intel Xeon)."]}}